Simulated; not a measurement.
{"title": "Infrared bands before and after a step. B₂H₆(g) → BH₃* + BH₃(g), at the two atoms of one dimer (bare Si and bare Si) on otherwise H-covered Si₀.₂₅Ge₀.₇₅(001)-2×1", "sort": "dissociative adsorption", "process": "epitaxy on Si₀.₂₅Ge₀.₇₅ from the vapour, or its doping, pretreatment or contamination", "equation": "B₂H₆(g) → BH₃* + BH₃(g)", "surface": "H-covered Si₀.₂₅Ge₀.₇₅(001)-2×1: rows of dimers, eight to a cell. Each dangling bond bears H, except at the reacting site. The site is the two atoms of one dimer (Si and Si), which are bare. What it costs to uncover a site isn't counted. In the equation, * marks a group on the surface.", "molecules": ["diborane"], "series": [{"series": "dissociative adsorption, as the crystal changes (reaction: B₂H₆(g) → BH₃* + BH₃(g); face: (001)-2×1; cover of the other sites: H; site: the two atoms of one dimer)", "what_changes": "the crystal", "here": "Si₀.₂₅Ge₀.₇₅, at the two atoms of one dimer (bare Si and bare Si)"}, {"series": "dissociative adsorption, as the reaction changes (crystal: Si₀.₂₅Ge₀.₇₅; face: (001)-2×1; cover of the other sites: H; at the two atoms of one dimer (bare Si and bare Si))", "what_changes": "the reaction", "here": "B₂H₆(g) → BH₃* + BH₃(g)"}, {"series": "dissociative adsorption, as the strain changes (reaction: B₂H₆(g) → BH₃* + BH₃(g); crystal: Si₀.₂₅Ge₀.₇₅; face: (001)-2×1; cover of the other sites: H; at the two atoms of one dimer (bare Si and bare Si))", "what_changes": "the strain", "here": "none"}], "method": {"structures": "The slab has 7 atomic layers, and was built at the weighted mean of the r²SCAN+rVV10 lattice constants of Si and Ge. Its atoms are in one fixed random arrangement, apart from the site's, and other arrangements would give other values. Its lowest two layers are held, as is the underside's ending of H. The top's reconstruction and cover were chosen, and weren't tested against others. A learned potential (or in a few steps a rule) proposed the step's product, and r²SCAN+rVV10 in our DFT code relaxed it and the surface before the step. Lower forms may exist. The periodic cell is 15.84 by 15.84 Å at 90°, with about 10 Å of vacuum along z. For this record each method relaxed all but the 64 held atoms again, in that same cell, by our quasi-Newton optimiser on VASP's forces, to 0.015 eV/Å unless a doubt says otherwise.", "dft": "Plane-wave PAW DFT in VASP 6.6.1, with a cutoff of 520 eV, the single k-point (0.25, 0.25), Gaussian smearing of 0.02 eV, a dipole correction, and no spin unless a note says so. The slab's Ge has no semicore shells, but for some or all of the atoms that move. A value is r²SCAN+rVV10's unless it names another method.", "vibrations": "Each method's force constants are from central differences of its forces, at ±0.03 Å, or ±0.015 Å for an H on C, N, O, F or another H. Only the atoms whose positions are listed move: the added and the reacting groups, some other groups whose bond to H the step stretches, shortens or turns, and some of the atoms that hold them. The others are held in place, and atoms that a translation of the slab relates share their constants.", "bands": "A band gathers nearby modes with one assignment, and gives their summed intensity and their mean wavenumber, weighted by the intensities of r²SCAN+rVV10's modes. Another method's modes, and those with every moving H replaced by D, are matched by overlap, and left out where that is poor. Modes under 300 cm⁻¹ aren't given, nor the slab's own, nor most that are dark because like groups move out of phase. A band's coupling is the kinetic energy that the held neighbours would have as free masses, as a share of its own. It's stated from 4%, where the band is less sure, and the band is left out from 8%, or from 30% for a ligand's own motion. Some that are given still lie among the slab's own phonons, and would mix with them.", "assignments": "Our code makes the assignments, by each bond's share of the potential energy and the bends' kinetic energies. Shares are rough for bends, and for bonds in a ring or a bridge, so a name with a share under half is unsure too. “On” lists a group's bonded neighbours, and a dash says nothing of a bond's order. Symmetric and antisymmetric compare a bridge's bonds to like atoms, and otherwise the like bonds of the atom that is named first. A force constant is the Cartesian one between the bond's two atoms, along the bond, and not a valence one.", "intensities": "An intensity is the usual double-harmonic one, per mole of cells, for only the named directions of the field. The normal one is from the slope of the whole cell's dipole, so it includes the slab's screening, and is that for a field in the vacuum. That slope is found from the forces in fields of ±0.1 V/Å. The in-plane one sums both directions, from PBEsol's Born charges by perturbation theory, with no dipole correction. These are rough on so few k-points, and what their sum misses zero by is taken off the slab's own heavy atoms. ", "anharmonicity": "“With anharmonicity” is an estimate for stretches of H, which takes each bond as a Morse oscillator whose exponent is from DFT's forces at ±0.06 Å, with one exponent for all of a carbon's H. It's rough for hydrogen-bonded groups."}, "known_errors": ["Against 31 measured bands of groups on semiconductors, r²SCAN+rVV10's wavenumbers (with anharmonicity for stretches of H, and otherwise harmonic) are a median 0.6% off, or 12 cm⁻¹, with 12 too high. 30 are within 6%, and the worst is 7% off. Of 23 differences of 20 cm⁻¹ or more between like bands, 23 have the right sign, and their median error is 30%. That passed our marks, which were a median of 2.5%, nine in ten within 6%, four signs in five, and differences to 50%.", "Intensities weren't checked on surfaces. In 21 measured bands of 8 small gases, r²SCAN+rVV10's are a median 18% off, and lie between 0.7 and 1.6 times the measured ones, which are themselves unsure by 10 to 20%.", "On 10 structures, letting one more shell of atoms move moved the bands above 1200 cm⁻¹ by a median of under 0.1% (at most 0.9%), and moved or split the lower ones by a median 0.7% (at most 7.4%). The former's intensities of over 10 km/mol changed by a median of under 1% (at most 87%).", "On 10 structures, a cutoff of 800 eV with finer grids (or on a metal a finer k-mesh and semicore shells) moved the bands above 1200 cm⁻¹ by a median 0.4% (at most 0.9%), and moved or split the lower ones by a median 0.2% (at most 2.1%). The former's intensities of over 10 km/mol changed by a median 3% (at most 25%).", "Wavenumbers are unscaled, and are for this one structure at rest, with its periodic images moving in phase. Overtones, Fermi resonances, line widths, temperature, other conformers and sites, and coupling to groups that are held are all left out."], "after_the_step": {"moving_atoms": "BSi₂H₃", "modes_given": "11 of 18", "bands": [{"assignment": "antisymmetric B–H stretch of BH₂ on two Si", "at": "B159", "modes": 1, "harmonic_per_cm": {"r²SCAN+rVV10": 2598, "rev-vdW-DF2": 2540, "PBEsol": 2542}, "with_anharmonicity_per_cm": 2495, "harmonic_with_D_per_cm": 1943, "normal_intensity_km_per_mol": {"r²SCAN+rVV10": 0.0, "rev-vdW-DF2": 0.0, "PBEsol": 0.0}, "in_plane_intensity_km_per_mol": {"PBEsol": 32}, "bond_Å": {"r²SCAN+rVV10": 1.199, "rev-vdW-DF2": 1.207, "PBEsol": 1.211}, "force_constant_eV_per_Å2": 21.1}, {"assignment": "symmetric B–H stretch of BH₂ on two Si", "at": "B159", "modes": 1, "harmonic_per_cm": {"r²SCAN+rVV10": 2510, "rev-vdW-DF2": 2453, "PBEsol": 2453}, "with_anharmonicity_per_cm": 2406, "harmonic_with_D_per_cm": 1813, "normal_intensity_km_per_mol": {"r²SCAN+rVV10": 23, "rev-vdW-DF2": 20, "PBEsol": 16}, "in_plane_intensity_km_per_mol": {"PBEsol": 1.5}, "bond_Å": {"r²SCAN+rVV10": 1.199, "rev-vdW-DF2": 1.207, "PBEsol": 1.211}, "force_constant_eV_per_Å2": 21.1}, {"assignment": "symmetric stretch of H on B and Si", "at": "H162", "share_percent": 64, "mixed_with": "antisymmetric stretch of H on B and Si (30%)", "modes": 1, "harmonic_per_cm": {"r²SCAN+rVV10": 1715, "rev-vdW-DF2": 1631, "PBEsol": 1622}, "harmonic_with_D_per_cm": 1234}, {"assignment": "antisymmetric stretch of H on B and Si", "at": "H162", "share_percent": 56, "mixed_with": "symmetric stretch of H on B and Si (32%)", "modes": 1, "harmonic_per_cm": {"r²SCAN+rVV10": 1267, "rev-vdW-DF2": 1265, "PBEsol": 1402}, "harmonic_with_D_per_cm": 899}, {"assignment": "scissor of BH₂ on two Si", "at": "B159", "modes": 1, "harmonic_per_cm": {"r²SCAN+rVV10": 1056, "rev-vdW-DF2": 1025, "PBEsol": 1002}, "harmonic_with_D_per_cm": 789}, {"assignment": "twist of BH₂ on two Si", "at": "B159", "share_percent": 58, "mixed_with": "wag of H on B and Si (39%)", "modes": 1, "harmonic_per_cm": {"r²SCAN+rVV10": 934, "rev-vdW-DF2": 913, "PBEsol": 891}, "harmonic_with_D_per_cm": 671, "normal_intensity_km_per_mol": {"r²SCAN+rVV10": 0.0, "rev-vdW-DF2": 0.0, "PBEsol": 0.0}, "in_plane_intensity_km_per_mol": {"PBEsol": 0.9}}, {"assignment": "wag of BH₂ on two Si", "at": "B159", "modes": 1, "harmonic_per_cm": {"r²SCAN+rVV10": 759, "rev-vdW-DF2": 725, "PBEsol": 732}}, {"assignment": "symmetric Si–B stretch of BH₂ on two Si", "at": "B159", "modes": 1, "harmonic_per_cm": {"r²SCAN+rVV10": 599, "rev-vdW-DF2": 572, "PBEsol": 584}, "normal_intensity_km_per_mol": {"r²SCAN+rVV10": 0.3, "rev-vdW-DF2": 0.3, "PBEsol": 0.9}, "in_plane_intensity_km_per_mol": {"PBEsol": 0.4}, "bond_Å": {"r²SCAN+rVV10": 2.059, "rev-vdW-DF2": 2.072, "PBEsol": 2.059}, "force_constant_eV_per_Å2": 7.6}, {"assignment": "rock of BH₂ on two Si", "at": "B159", "share_percent": 61, "mixed_with": "twist of BH₂ on two Si (21%)", "modes": 1, "harmonic_per_cm": {"r²SCAN+rVV10": 579, "rev-vdW-DF2": 565, "PBEsol": 538}, "harmonic_with_D_per_cm": 470, "normal_intensity_km_per_mol": {"r²SCAN+rVV10": 0.0, "rev-vdW-DF2": 0.0, "PBEsol": 0.0}}, {"assignment": "wag of H on B and Si", "at": "H162", "share_percent": 40, "mixed_with": "motion of the slab's own bonds (26%); twist of BH₂ on two Si (17%)", "modes": 1, "harmonic_per_cm": {"r²SCAN+rVV10": 460, "rev-vdW-DF2": 434, "PBEsol": 415}, "normal_intensity_km_per_mol": {"r²SCAN+rVV10": 0.0, "rev-vdW-DF2": 0.0, "PBEsol": 0.0}}, {"assignment": "antisymmetric Si–B stretch of BH₂ on two Si", "at": "B159", "share_percent": 57, "mixed_with": "motion of the slab's own bonds (41%)", "modes": 1, "harmonic_per_cm": {"r²SCAN+rVV10": 407, "rev-vdW-DF2": 396, "PBEsol": 415}, "harmonic_with_D_per_cm": 404, "normal_intensity_km_per_mol": {"r²SCAN+rVV10": 0.0, "rev-vdW-DF2": 0.0, "PBEsol": 0.2}, "bond_Å": {"r²SCAN+rVV10": 2.237, "rev-vdW-DF2": 2.247, "PBEsol": 2.212}, "force_constant_eV_per_Å2": 4.3}], "agreement": "rev-vdW-DF2's wavenumbers lie a mean 3.1% below r²SCAN+rVV10's, and it agrees on the order of 11 of 11 pairs of bands 20 to 200 cm⁻¹ apart. PBEsol's wavenumbers lie a mean 2.7% below r²SCAN+rVV10's, and it agrees on the order of 10 of 11 pairs of bands 20 to 200 cm⁻¹ apart.", "positions_Å": "Si11 8.85 7.96 13.78; Si12 11.19 7.95 14.02; B159 10.07 8.00 15.71; H162 8.67 8.00 15.38; H163 10.06 9.06 16.29; H164 10.05 6.98 16.34"}, "difference_spectrum": {"about": "r²SCAN+rVV10's harmonic spectrum of the moving groups alone, after the step less before, for a field along the normal, with Gaussian lines 20 cm⁻¹ wide at half height. These are its largest peaks above 1120 cm⁻¹ that come from the bands given, each as the km/mol of one line of the same height. A band that only shifts makes a loss beside a gain, though one of the two can be too low or too weak to be listed. Gases aren't included. Nor are any groups that were held, whose intensities can change by as much or more, as an adsorbate screens or turns them.", "peaks": [{"per_cm": 2510, "mostly": "symmetric B–H stretch of BH₂ on two Si"}, {"per_cm": 1715, "mostly": "symmetric stretch of H on B and Si"}, {"per_cm": 1267, "mostly": "antisymmetric stretch of H on B and Si"}]}, "notes": ["No bands were calculated before the step, where the reacting site has only bare atoms."], "run_times": ["r²SCAN+rVV10 relaxation in VASP, after a rough warm-up in PBEsol (162 atoms): 3,059 s on 32 vCPUs (Intel Xeon).", "r²SCAN+rVV10 force constants and dipole derivatives by finite differences in VASP, after a rough warm-up in PBEsol, 2 runs (162 atoms): 4,064 to 13,035 s each on 32 vCPUs (AMD EPYC).", "r²SCAN+rVV10 forces in two fields along the normal in VASP, after a rough warm-up in PBEsol (162 atoms): 1,729 s on 32 vCPUs (Intel Xeon).", "rev-vdW-DF2 relaxation in VASP, after a rough warm-up in PBEsol (162 atoms): 1,342 s on 16 vCPUs (AMD EPYC).", "rev-vdW-DF2 force constants and dipole derivatives by finite differences in VASP, after a rough warm-up in PBEsol (162 atoms): 14,605 s on 16 vCPUs (AMD EPYC).", "rev-vdW-DF2 forces in two fields along the normal in VASP, after a rough warm-up in PBEsol (162 atoms): 1,187 s on 16 vCPUs (AMD EPYC).", "PBEsol relaxation in VASP, after a rough warm-up in PBEsol (162 atoms): 1,351 s on 16 vCPUs (AMD EPYC).", "PBEsol force constants and dipole derivatives by finite differences in VASP, after a rough warm-up in PBEsol (162 atoms): 6,529 s on 16 vCPUs (AMD EPYC).", "PBEsol Born charges by perturbation theory in VASP, after a rough warm-up in PBEsol (162 atoms): 2,606 s on 16 vCPUs (AMD EPYC).", "PBEsol forces in two fields along the normal in VASP, after a rough warm-up in PBEsol (162 atoms): 794 s on 16 vCPUs (AMD EPYC)."]}